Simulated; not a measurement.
{"formula": "Ca3In2P4", "space_group": "Pnnm", "property": "surface energy and band edges", "of": {"face": "(0 1 0)", "termination": "Ca, with P at 0.37 Å beneath it as cut"}, "method": {"name": "r²SCAN on a slab, with HSE06 for the band edges that are marked so", "program": "dft", "known_error": "In our tests on ten faces, ionisation energies were on average 0.4 eV off in HSE06 and 0.8 in r²SCAN, and up to 1.1 and 1.7 too low (MgO), and seven faces' affinities 0.3 and 0.4 eV off on average, and up to 0.9 and 1.2; the surface energy is untested."}, "notes": ["The cut breaks 14.6 Ca–P (2.97 Å) bonds per nm², for the two new faces together.", "The slab is bare and stoichiometric. A learned potential (PET-OMat) chose its cut and starting positions, from which r²SCAN relaxed it, with its middle held. A reconstruction may have been missed.", "The remaining notes are on the crystal's structure and ground state.", "The gap in r²SCAN is typically 20 to 30% too narrow, by our tests."], "caution": "The crystal's structure or ground state is in some doubt; see the notes after the results.", "values": {"surface_energy_J_per_m2": 0.84, "ionisation_energy_eV": 3.21, "electron_affinity_eV": 2.05, "ionisation_energy_hse06_eV": 3.38, "electron_affinity_hse06_eV": 1.9, "gap_at_face_eV": 1.15, "tensile_surface_stress_averaged_over_directions_N_per_m": -0.1, "outer_atoms_move_out_from_slab_middle_A": {"Ca": -0.25}}, "structure": {"cell": {"a": 6.523, "b": 15.802, "c": 4.188}, "sites": [["Ca", "2a", 0, 0, 0], ["Ca", "4g", 0.2711, 0.1953, 0], ["In", "4g", 0.1374, 0.4116, 0], ["P", "4g", 0.2363, 0.8283, 0], ["P", "4g", 0.2528, 0.569, 0]], "relaxed_in": "r²SCAN", "starting_structure": "a calculated one from the Alexandria database", "slab": {"atoms": 36, "thickness_A": 31.6, "surface_cell": {"a": 4.19, "b": 6.52, "gamma": 90.0}}}, "ground_state": {"method": "r²SCAN", "program": "dft", "energy_above_hull_meV_per_atom": 0, "magnetic_order": "none"}, "notes_on_the_results": {"notes": ["The remaining notes are on the crystal's structure and ground state.", "Learned potentials relaxed some other structures of this formula and put them higher, and DFT didn't calculate them, so one may still be lower."]}, "run_times": {"this_property": ["The learned potential PET-OMat, first guess at the structure, which DFT may not use (18 atoms): 9 s on 4 vCPUs (Intel Xeon).", "The learned potential PET-OMat, screening and relaxations of candidate slabs, 4 runs: from 26 s (at most 128 atoms, 1 face) to 5.7 min (at most 128 atoms, 13 faces) on 16 vCPUs, summing to 11 min.", "r²SCAN relaxation in a fixed cell, 5 runs (cell with vacuum): from 23 s (36 atoms, 4 k-points, 4 steps) to 75 s (108 atoms, 4 k-points, 4 steps) on 16 vCPUs (AMD EPYC), summing to 3.3 min.", "r²SCAN relaxation in a fixed cell (18 atoms, 12 k-points, cell with vacuum, 4 steps): 38 s on 4 vCPUs (Intel Xeon).", "r²SCAN single point, 6 runs (cell with vacuum): from 17 s (72 atoms, 2 k-points) to 56 s (108 atoms, 6 k-points) on 16 vCPUs (AMD EPYC), summing to 3.2 min.", "r²SCAN single point, 6 runs: from 15 s (18 atoms, 6 k-points, cell with vacuum) to 51 s (36 atoms, 24 k-points) on 4 vCPUs, summing to 2.6 min.", "r²SCAN single point with band energies, 3 runs (cell with vacuum): from 59 s (36 atoms, 20 k-points, bands at 26 k-points) to 2.6 min (108 atoms, 6 k-points, bands at 14 k-points) on 16 vCPUs (AMD EPYC), summing to 4.7 min.", "r²SCAN single point with band energies, 2 runs (18 atoms, bands at 1 k-point): 14 s (18 k-points) and 19 s (32 k-points) on 4 vCPUs (Intel Xeon).", "HSE06 single point with band energies (18 atoms, 32 k-points, bands at 1 k-point): 22 s on 32 vCPUs (AMD EPYC).", "HSE06 single point, 3 runs (cell with vacuum): from 20 s (18 atoms, 6 k-points) to 1.8 min (72 atoms, 2 k-points) on 16 vCPUs (AMD EPYC), summing to 2.8 min.", "Together these used 7.2 vCPU-hours.", "These runs were for 3 cuts of its faces together."]}}